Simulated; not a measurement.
{"film": "amorphous WO₃", "guest": "Ni", "method": "Plane-wave PAW DFT in our DFT code, at Γ, in fixed periodic cells with one added atom of the guest. Many starts were proposed by a learned potential, and r²SCAN found every structure here, with a cutoff of 330 eV, coarse grids and a held total spin. Energies are single points at those structures, with a free spin and the program's search for lower electronic states, in r²SCAN, r²SCAN+rVV10 and PBEsol at 570 eV, and in HSE06 and DD-PBE0 at 510 eV. (The cutoffs are smooth, and the program's warnings quote their upper ends, 10% higher.) Another method may prefer another site, spin or path than r²SCAN's. DD-PBE0 is PBE0 with 1/ε∞ of exact exchange, here 0.29. A full shell with a wide gap was tested for a magnetic state only in r²SCAN. There is no spin–orbit coupling, and no thermal or zero-point term. A cell's highest filled and lowest empty Kohn–Sham levels are given where they lie at the guest, shifted for its images, which can put them outside the gap.", "cells": "The film is modelled by 6 periodic cells, with no surface, which were chosen from 7 for a low energy and a wide gap. First the learned potential PET-MAD-S 1.6 quenched them from the melt at a median rate of about 70 K/ps, with springs to keep hot anions from pairing. r²SCAN, in an earlier build of our DFT code, then aged each by keeping whichever of over 100 local disturbances lowered it, and r²SCAN+rVV10 relaxed it to zero stress. The cells that are wide enough to use are open ones, with large voids and many terminal O. This record uses 2 of them.", "check_against_measurements": "We found no measured energy of solution or charge level to check these against. Ten ions' bonds in silica, two silicate glasses and As₂Se₃ were a mean of 3.7% from those in X-ray absorption, and mostly too long, which missed our mark of 3%. The measured ions have compensating charges nearby, which these lack, and six are in a glass of another composition.", "known_errors": "Cells scatter by a median 0.14 eV, and in 10 trials another seed's first search moved the stablest energy by a mean of 0.15 eV (each about 6% of a typical one), and at worst by 0.65 eV. In cells four times as large, 9 energies at charge +1 moved by a mean of 0.02 eV (about 1%), 16 at +2 by 0.10 eV (2%), and 10 at higher charges by 0.25 eV (5%), and at worst by 0.53 eV. About a tenth of charged sites have a potential that is centred away from the guest, and can be further off. VASP's r²SCAN, at the same structures, differed from 21 energies of solution by a mean of 0.04 eV (1.5%). A search twice as hard found a site over 0.1 eV lower for 16 of 81 charges, and ended that much higher for 3. Real films have rarer and deeper sites, and other defects, than a few small cells do, and their density may differ.", "film_alone": {"atoms_in_a_cell": {"O": 81, "W": 27}, "density_g_per_cm3": 5.0, "gap_at_Γ_eV": {"r²SCAN": 2.71, "r²SCAN+rVV10": 2.71, "PBEsol": 2.35, "HSE06": 3.7, "DD-PBE0": 4.81}}, "definitions": "An energy of solution is that of moving one atom from its own crystal (ferromagnetic fcc Ni, relaxed in each semilocal method on a dense mesh), or from the vacuum, to the lowest site found in a cell. Any electrons go to or from the middle of that method's gap. A real contact sets another Fermi level, and each eV higher adds the charge × 1 eV, so a negative energy needn't mean that the metal dissolves. A charge is the whole cell's, and needn't be the guest's oxidation state. Its images are corrected by Kumagai and Oba's scheme. Charges from −1 to +3 were tried. A learned potential relaxed over 100 starts in a cell, in its voids and its bonds, and at each charge r²SCAN relaxed the lowest few and some others. In cell 1 r²SCAN also started from low sites found there for Cu and Ag. In cell 2 r²SCAN also started from low sites found there for Zn, Co and Ru. The guest replaces no atom, so a slow reaction with the film could end lower. A charge has values only if r²SCAN leaves no loose electron, hole or spin in the film in at least half of the cells, though the film's own bonds may take up or give a pair of electrons. A level under 0 or over the gap lies in a band. Two of the film's atoms count as bonded up to 0.33 Å over their covalent radii's sum, unless both are Si, Ge, B or P and they share two or more N, O or C neighbours. A bond is listed as broken or made only if their distance also changes by over 0.5 Å, and a metal's contacts with metals, Si or Ge aren't listed.", "stablest_charge_at_mid-gap": {"r²SCAN": "+2", "r²SCAN+rVV10": "+2", "PBEsol": "+2", "HSE06": "+2", "DD-PBE0": "+2"}, "its_mean_energy_of_solution_eV": {"from_its_crystal": {"r²SCAN": -3.27, "r²SCAN+rVV10": -2.85, "PBEsol": -1.82}, "from_the_free_atom": {"r²SCAN": -7.86, "r²SCAN+rVV10": -7.7, "PBEsol": -7.28, "HSE06": -8.29, "DD-PBE0": -8.45}}, "references'_moments_μB": {"the_free_atom": 2.0, "an_atom_of_its_crystal": {"r²SCAN": 0.7, "r²SCAN+rVV10": 0.7, "PBEsol": 0.6}}, "mean_charge_levels_over_the_valence_edge_eV": {"r²SCAN": {"+3/+2": 0.46}, "r²SCAN+rVV10": {"+3/+2": 0.42}, "PBEsol": {"+3/+2": 0.57}, "HSE06": {"+3/+2": 0.86}, "DD-PBE0": {"+3/+2": 1.36}}, "methods_agree_on": {"the_stablest_charge": true, "the_sign_from_its_crystal": true, "the_sign_from_the_free_atom": true}, "by_charge": {"+2": {"mean_from_its_crystal_eV": {"r²SCAN": -3.27, "r²SCAN+rVV10": -2.85, "PBEsol": -1.82}, "mean_from_the_free_atom_eV": {"r²SCAN": -7.86, "r²SCAN+rVV10": -7.7, "PBEsol": -7.28, "HSE06": -8.29, "DD-PBE0": -8.45}, "r²SCAN_lowest_sites": {"cell 1": {"from_its_crystal_eV": -3.3, "charge_correction_in_that_eV": 0.33, "film's_bonds_changed": {"broken": {"W–O": 13}, "made": {"W–O": 10}}, "neighbours_Å": "O 1.87, O 1.91, O 1.96, O 1.97", "guest's_Bader_charge_e": 1.45, "cell's_moment_μB": 2.0, "guest's_Hirshfeld_moment_μB": 1.74, "highest_filled_level": {"over_the_film's_valence_edge_eV": 0.61, "share_on_the_guest": 0.61}, "atoms_within_3.6_Å_of_the_guest_xyz": "O 0.97 1.60 0.06; O 1.29 -1.40 -0.07; O -1.41 -0.73 -1.15; O -0.41 -0.29 1.90; W 0.53 -0.15 3.37; W 1.21 3.38 0.15"}, "cell 2": {"from_its_crystal_eV": -3.23, "charge_correction_in_that_eV": 0.56, "film's_bonds_changed": {"broken": {"W–O": 8}, "made": {"W–O": 8}}, "neighbours_Å": "O 1.89, O 1.92, O 1.96, O 2.00", "guest's_Bader_charge_e": 1.43, "cell's_moment_μB": 2.0, "guest's_Hirshfeld_moment_μB": 1.72, "highest_filled_level": {"over_the_film's_valence_edge_eV": -0.07, "share_on_the_guest": 0.65}}}}, "+3": {"mean_from_its_crystal_eV": {"r²SCAN": -2.37, "r²SCAN+rVV10": -1.92, "PBEsol": -1.21}, "mean_from_the_free_atom_eV": {"r²SCAN": -6.96, "r²SCAN+rVV10": -6.77, "PBEsol": -6.67, "HSE06": -7.29, "DD-PBE0": -7.41}, "r²SCAN_lowest_sites": {"cell 1": {"charge_correction_in_that_eV": 0.61, "film's_bonds_changed": {"broken": {"W–O": 13}, "made": {"W–O": 10}}, "neighbours_Å": "O 1.75, O 1.86, O 1.88, O 1.89", "guest's_Bader_charge_e": 1.64, "cell's_moment_μB": 3.0, "guest's_Hirshfeld_moment_μB": 2.02, "lowest_empty_level": {"over_the_film's_valence_edge_eV": 0.83, "share_on_the_guest": 0.62}, "atoms_within_3.6_Å_of_the_guest_xyz": "O 0.75 1.57 -0.24; O 1.30 -1.33 -0.07; O -0.43 -0.28 1.80; O -1.31 -0.61 -1.21; W 0.55 -0.19 3.31; W 1.08 3.43 0.04"}, "cell 2": {"from_its_crystal_eV": -2.11, "charge_correction_in_that_eV": 0.86, "film's_bonds_changed": {"broken": {"W–O": 10}, "made": {"W–O": 7}}, "neighbours_Å": "O 1.80, O 1.83, O 1.85, O 1.91", "guest's_Bader_charge_e": 1.64, "cell's_moment_μB": 3.0, "guest's_Hirshfeld_moment_μB": 2.03, "lowest_empty_level": {"over_the_film's_valence_edge_eV": 0.38, "share_on_the_guest": 0.67}, "atoms_within_3.6_Å_of_the_guest_xyz": "O -0.79 -0.08 1.62; O 1.11 1.41 0.36; O 0.43 -1.78 -0.28; O -1.22 0.25 -1.44; W -2.07 1.80 -1.63; O -2.34 2.34 0.04; O -0.86 2.50 2.07; O -0.53 2.89 -1.68; W 0.00 -3.36 0.46; W -1.05 0.82 3.20; W 1.40 2.92 1.37"}}}}, "charges_with_no_value": {"−1": "In r²SCAN an electron lies in the film, away from the guest, in most or all of the cells.", "0": "In r²SCAN an electron lies in the film, away from the guest, in most or all of the cells.", "+1": "In r²SCAN an electron lies in the film, away from the guest, in most or all of the cells."}, "doubts": ["Some of these results are doubtful; see the notes after them."], "notes_on_the_results": {"doubts": ["At charge +2 in cell 2, a site that was lower only by the film's own settling was passed over.", "At charge +2, the cells' sites rank quite differently in HSE06 and DD-PBE0 than in r²SCAN, so the mean there is probably too high, and its levels unsure.", "At charge +3 in cell 2, the film ends 0.16 eV lower in r²SCAN once the guest is taken out again, and that gain isn't counted."]}, "run_times": ["the guest's starting places, by geometry alone, 2 runs: 14 to 22 s each on 4 vCPUs (Intel Xeon).", "relaxations with a learned potential, and not DFT, 20 runs (109 atoms): 5 to 21 s each on one shared H100.", "relaxations at each charge, in r²SCAN at the searches' cutoff, in our DFT code, 2 runs (109 atoms): 265 to 472 s each on one H100.", "relaxations at each charge, in r²SCAN at the searches' cutoff, in our DFT code, 7 runs (109 atoms): 748 to 4,034 s each on 4 vCPUs (AMD EPYC, AMD EPYC 9755).", "relaxations of the film with the guest taken out, in r²SCAN at the searches' cutoff, in our DFT code, 8 runs (108 atoms): 172 to 728 s each on 4 vCPUs (AMD EPYC 9755).", "single points in r²SCAN, with the search for lower states, in our DFT code, 7 runs (108 atoms): 108 to 389 s each on 8 vCPUs (AMD EPYC 9755).", "single points in r²SCAN, then r²SCAN+rVV10, then PBEsol, with the search for lower states, in our DFT code, 6 runs (108 to 109 atoms): 149 to 648 s each on 8 vCPUs (AMD EPYC, AMD EPYC 9755).", "single points in HSE06, then DD-PBE0, with the search for lower states, in our DFT code, 2 runs (108 atoms): 16 to 29 s each on one H200.", "single points in HSE06, then DD-PBE0, with the search for lower states, in our DFT code, 4 runs (109 atoms): 42 to 69 s each on one H100.", "the free atom in r²SCAN, in our DFT code (1 atoms): 366 s on 8 vCPUs (AMD EPYC).", "the free atom in r²SCAN+rVV10, in our DFT code (1 atoms): 402 s on 8 vCPUs (AMD EPYC).", "the free atom in PBEsol, in our DFT code (1 atoms): 344 s on 8 vCPUs (AMD EPYC).", "the free atom in HSE06, in our DFT code (1 atoms): 171 s on 8 vCPUs (AMD EPYC).", "the free atom in DD-PBE0, in our DFT code (1 atoms): 194 s on 8 vCPUs (Intel Xeon).", "the guest's own crystal, relaxed in r²SCAN, in our DFT code (1 atoms): 9 s on 8 vCPUs (AMD EPYC).", "the guest's own crystal, relaxed in r²SCAN+rVV10, in our DFT code (1 atoms): 8 s on 8 vCPUs (AMD EPYC).", "the guest's own crystal, relaxed in PBEsol, in our DFT code (1 atoms): 8 s on 8 vCPUs (AMD EPYC)."]}